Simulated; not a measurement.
{"formula": "Dy2O3", "space_group": "Ia-3", "property": "shifts of the vibrations at Γ with pressure", "method": {"name": "harmonic modes at Γ, from force constants by perturbation theory in r²SCAN, in cells with 2% less and more volume, with the shape and atoms relaxed", "program": "Our DFT code, with our own scripts for the modes and their slopes", "known_error": "In our tests on 14 insulators without moments, half of 62 measured slopes, all under 10 cm⁻¹ per GPa, were met within 0.4, and nine in ten within 1.1."}, "notes": ["A Grüneisen parameter is −d ln ν/d ln V, and a slope is that times the frequency over the bulk modulus, both at zero pressure and 0 K.", "In our tests, two codes' Grüneisen parameters differed by up to 0.15 for lines above 170 cm⁻¹, and mostly by up to 0.4 for those from 90 to 150, and none under 90 was compared. For a line near 90 cm⁻¹ that pressure softens fast, they were −5.9 and −4.4.", "Polar modes are taken at their transverse frequencies.", "Our tests of these vibrations against measurement had no crystal with a partly filled 4f shell in the core.", "The remaining notes are on the crystal's structure and ground state.", "Dy is calculated as trivalent, with its 4f electrons held in the core, so their moment and levels are left out. Its PAW file is pslibrary's, regenerated with an added f projector that was set by agreement with VASP.", "The gap in r²SCAN is usually too narrow, but the 4f levels that are left out, above all Pr's and Tb's, can really lie inside a wide gap, and make the real one narrower still."], "caution": "The crystal's structure or ground state is in some doubt; see the notes after the results.", "values": {"highest_mode_slope_cm-1_per_GPa": 5.3, "highest_mode_gruneisen_parameter": 1.39, "least_gruneisen_parameter_of_modes_from_50_cm-1": -0.9, "modes": [{"frequency_cm-1": 83, "symmetry": "Au", "allowed_in": "neither Raman nor infrared", "gruneisen_parameter": -0.9, "slope_cm-1_per_GPa": -0.5, "kinetic_energy_and_motion": "Dy 96%"}, {"frequency_cm-1": 89, "symmetry": "Tu", "allowed_in": "infrared", "gruneisen_parameter": -0.4, "slope_cm-1_per_GPa": -0.2, "kinetic_energy_and_motion": "Dy 95%"}, {"frequency_cm-1": 97, "symmetry": "Eu", "allowed_in": "neither Raman nor infrared", "gruneisen_parameter": 0.7, "slope_cm-1_per_GPa": 0.5, "kinetic_energy_and_motion": "Dy 96%"}, {"frequency_cm-1": 98, "symmetry": "Tg", "allowed_in": "Raman", "gruneisen_parameter": 0.1, "slope_cm-1_per_GPa": 0.1, "kinetic_energy_and_motion": "Dy 95%"}, {"frequency_cm-1": 103, "symmetry": "Tg", "allowed_in": "Raman", "gruneisen_parameter": 0.7, "slope_cm-1_per_GPa": 0.4, "kinetic_energy_and_motion": "Dy 96%"}, {"frequency_cm-1": 116, "symmetry": "Tu", "allowed_in": "infrared", "gruneisen_parameter": 0.9, "slope_cm-1_per_GPa": 0.7, "kinetic_energy_and_motion": "Dy 97%"}, {"frequency_cm-1": 120, "symmetry": "Ag", "allowed_in": "Raman", "gruneisen_parameter": 1.3, "slope_cm-1_per_GPa": 1.0, "kinetic_energy_and_motion": "Dy 95%"}, {"frequency_cm-1": 127, "symmetry": "Tu", "allowed_in": "infrared", "gruneisen_parameter": 1.3, "slope_cm-1_per_GPa": 1.1, "kinetic_energy_and_motion": "Dy 97%"}, {"frequency_cm-1": 134, "symmetry": "Tu", "allowed_in": "infrared", "gruneisen_parameter": 1.2, "slope_cm-1_per_GPa": 1.1, "kinetic_energy_and_motion": "Dy 98%"}, {"frequency_cm-1": 138, "symmetry": "Tg", "allowed_in": "Raman", "gruneisen_parameter": 1.4, "slope_cm-1_per_GPa": 1.2, "kinetic_energy_and_motion": "Dy 97%"}, {"frequency_cm-1": 147, "symmetry": "Tu", "allowed_in": "infrared", "gruneisen_parameter": 1.3, "slope_cm-1_per_GPa": 1.3, "kinetic_energy_and_motion": "Dy 97%"}, {"frequency_cm-1": 148, "symmetry": "Eg", "allowed_in": "Raman", "gruneisen_parameter": 1.0, "slope_cm-1_per_GPa": 1.0, "kinetic_energy_and_motion": "Dy 96%"}, {"frequency_cm-1": 176, "symmetry": "Au", "allowed_in": "neither Raman nor infrared", "gruneisen_parameter": 1.22, "slope_cm-1_per_GPa": 1.4, "kinetic_energy_and_motion": "Dy 95%"}, {"frequency_cm-1": 179, "symmetry": "Tg", "allowed_in": "Raman", "gruneisen_parameter": 1.5, "slope_cm-1_per_GPa": 1.7, "kinetic_energy_and_motion": "Dy 95%"}, {"frequency_cm-1": 183, "symmetry": "Eu", "allowed_in": "neither Raman nor infrared", "gruneisen_parameter": 1.61, "slope_cm-1_per_GPa": 1.9, "kinetic_energy_and_motion": "Dy 96%"}, {"frequency_cm-1": 184, "symmetry": "Tu", "allowed_in": "infrared", "gruneisen_parameter": 1.53, "slope_cm-1_per_GPa": 1.8, "kinetic_energy_and_motion": "Dy 94%"}, {"frequency_cm-1": 185, "symmetry": "Tg", "allowed_in": "Raman", "gruneisen_parameter": 1.33, "slope_cm-1_per_GPa": 1.6, "kinetic_energy_and_motion": "Dy 96%"}, {"frequency_cm-1": 223, "symmetry": "Tu", "allowed_in": "infrared", "gruneisen_parameter": 1.13, "slope_cm-1_per_GPa": 1.6, "kinetic_energy_and_motion": "Dy 99%"}, {"frequency_cm-1": 280, "symmetry": "Tu", "allowed_in": "infrared", "gruneisen_parameter": 1.69, "slope_cm-1_per_GPa": 3.0, "kinetic_energy_and_motion": "O 90%; stretches Dy–O"}, {"frequency_cm-1": 305, "symmetry": "Au", "allowed_in": "neither Raman nor infrared", "gruneisen_parameter": 2.07, "slope_cm-1_per_GPa": 4.0, "kinetic_energy_and_motion": "O 96%; stretches Dy–O"}, {"frequency_cm-1": 311, "symmetry": "Tu", "allowed_in": "infrared", "gruneisen_parameter": 2.24, "slope_cm-1_per_GPa": 4.5, "kinetic_energy_and_motion": "O 93%; stretches Dy–O"}, {"frequency_cm-1": 316, "symmetry": "Tg", "allowed_in": "Raman", "gruneisen_parameter": 1.29, "slope_cm-1_per_GPa": 2.6, "kinetic_energy_and_motion": "O 97%; stretches Dy–O"}, {"frequency_cm-1": 322, "symmetry": "Tg", "allowed_in": "Raman", "gruneisen_parameter": 1.23, "slope_cm-1_per_GPa": 2.5, "kinetic_energy_and_motion": "O 98%; stretches Dy–O"}, {"frequency_cm-1": 326, "symmetry": "Tu", "allowed_in": "infrared", "gruneisen_parameter": 1.89, "slope_cm-1_per_GPa": 3.9, "kinetic_energy_and_motion": "O 95%; stretches Dy–O"}, {"frequency_cm-1": 333, "symmetry": "Eg", "allowed_in": "Raman", "gruneisen_parameter": 1.57, "slope_cm-1_per_GPa": 3.4, "kinetic_energy_and_motion": "O 99%; stretches Dy–O"}, {"frequency_cm-1": 351, "symmetry": "Tu", "allowed_in": "infrared", "gruneisen_parameter": 1.16, "slope_cm-1_per_GPa": 2.6, "kinetic_energy_and_motion": "O 99%; stretches Dy–O"}, {"frequency_cm-1": 352, "symmetry": "Eu", "allowed_in": "neither Raman nor infrared", "gruneisen_parameter": 1.43, "slope_cm-1_per_GPa": 3.2, "kinetic_energy_and_motion": "O 98%; stretches Dy–O"}, {"frequency_cm-1": 353, "symmetry": "Tg", "allowed_in": "Raman", "gruneisen_parameter": 1.98, "slope_cm-1_per_GPa": 4.5, "kinetic_energy_and_motion": "O 98%; stretches Dy–O"}, {"frequency_cm-1": 360, "symmetry": "Tu", "allowed_in": "infrared", "gruneisen_parameter": 2.02, "slope_cm-1_per_GPa": 4.7, "kinetic_energy_and_motion": "O 94%; stretches Dy–O"}, {"frequency_cm-1": 366, "symmetry": "Ag", "allowed_in": "Raman", "gruneisen_parameter": 1.41, "slope_cm-1_per_GPa": 3.3, "kinetic_energy_and_motion": "O 97%; stretches Dy–O"}, {"frequency_cm-1": 384, "symmetry": "Tg", "allowed_in": "Raman", "gruneisen_parameter": 1.79, "slope_cm-1_per_GPa": 4.4, "kinetic_energy_and_motion": "O 96%; stretches Dy–O"}, {"frequency_cm-1": 389, "symmetry": "Eg", "allowed_in": "Raman", "gruneisen_parameter": 1.91, "slope_cm-1_per_GPa": 4.8, "kinetic_energy_and_motion": "O 97%; stretches Dy–O"}, {"frequency_cm-1": 392, "symmetry": "Eu", "allowed_in": "neither Raman nor infrared", "gruneisen_parameter": 1.46, "slope_cm-1_per_GPa": 3.6, "kinetic_energy_and_motion": "O 96%; stretches Dy–O"}, {"frequency_cm-1": 399, "symmetry": "Tg", "allowed_in": "Raman", "gruneisen_parameter": 1.71, "slope_cm-1_per_GPa": 4.4, "kinetic_energy_and_motion": "O 98%; stretches Dy–O"}, {"frequency_cm-1": 409, "symmetry": "Tu", "allowed_in": "infrared", "gruneisen_parameter": 0.94, "slope_cm-1_per_GPa": 2.5, "kinetic_energy_and_motion": "O 99%; stretches Dy–O"}, {"frequency_cm-1": 424, "symmetry": "Ag", "allowed_in": "Raman", "gruneisen_parameter": 1.78, "slope_cm-1_per_GPa": 4.8, "kinetic_energy_and_motion": "O 98%; stretches Dy–O"}, {"frequency_cm-1": 437, "symmetry": "Tg", "allowed_in": "Raman", "gruneisen_parameter": 1.41, "slope_cm-1_per_GPa": 4.0, "kinetic_energy_and_motion": "O 98%; stretches Dy–O"}, {"frequency_cm-1": 443, "symmetry": "Au", "allowed_in": "neither Raman nor infrared", "gruneisen_parameter": 1.65, "slope_cm-1_per_GPa": 4.7, "kinetic_energy_and_motion": "O 97%; stretches Dy–O"}, {"frequency_cm-1": 458, "symmetry": "Tu", "allowed_in": "infrared", "gruneisen_parameter": 1.88, "slope_cm-1_per_GPa": 5.5, "kinetic_energy_and_motion": "O 99%; stretches Dy–O"}, {"frequency_cm-1": 472, "symmetry": "Tg", "allowed_in": "Raman", "gruneisen_parameter": 1.74, "slope_cm-1_per_GPa": 5.3, "kinetic_energy_and_motion": "O 99%; stretches Dy–O"}, {"frequency_cm-1": 485, "symmetry": "Tu", "allowed_in": "infrared", "gruneisen_parameter": 1.72, "slope_cm-1_per_GPa": 5.3, "kinetic_energy_and_motion": "O 99%; stretches Dy–O"}, {"frequency_cm-1": 510, "symmetry": "Au", "allowed_in": "neither Raman nor infrared", "gruneisen_parameter": 1.1, "slope_cm-1_per_GPa": 3.6, "kinetic_energy_and_motion": "O 98%; stretches Dy–O"}, {"frequency_cm-1": 533, "symmetry": "Tg", "allowed_in": "Raman", "gruneisen_parameter": 1.22, "slope_cm-1_per_GPa": 4.2, "kinetic_energy_and_motion": "O 98%; stretches Dy–O"}, {"frequency_cm-1": 558, "symmetry": "Tu", "allowed_in": "infrared", "gruneisen_parameter": 1.39, "slope_cm-1_per_GPa": 5.0, "kinetic_energy_and_motion": "O 97%; stretches Dy–O"}, {"frequency_cm-1": 571, "symmetry": "Ag", "allowed_in": "Raman", "gruneisen_parameter": 1.22, "slope_cm-1_per_GPa": 4.5, "kinetic_energy_and_motion": "O 100%; stretches Dy–O"}, {"frequency_cm-1": 578, "symmetry": "Eg", "allowed_in": "Raman", "gruneisen_parameter": 1.29, "slope_cm-1_per_GPa": 4.8, "kinetic_energy_and_motion": "O 100%; stretches Dy–O"}, {"frequency_cm-1": 587, "symmetry": "Eu", "allowed_in": "neither Raman nor infrared", "gruneisen_parameter": 1.39, "slope_cm-1_per_GPa": 5.2, "kinetic_energy_and_motion": "O 98%; stretches Dy–O"}, {"frequency_cm-1": 596, "symmetry": "Tg", "allowed_in": "Raman", "gruneisen_parameter": 1.39, "slope_cm-1_per_GPa": 5.3, "kinetic_energy_and_motion": "O 98%; stretches Dy–O"}], "bulk_modulus_GPa": 156}, "measured": ["The measured highest Raman-active phonon that isn't an LO mode is 589 cm⁻¹, by Raman scattering (quoted by Abrashev et al., Journal of Applied Physics, 2014).", "A measured frequency includes anharmonicity, which a harmonic one leaves out, and a mode that the measurement doesn't see can lie higher.", "Measured: bulk modulus 144 GPa (powder, sonic resonance).", "Measured: bulk modulus 150 GPa (293 K).", "Measured: bulk modulus 150.62 GPa (Mn2O3 type, polycrystal, 298 K, adiabatic, resonance)."], "structure": {"cell": {"a": 10.598}, "sites": [["Dy", "8a", 0, 0, 0], ["Dy", "24d", 0.2825, 0, 0.25], ["O", "48e", 0.0986, 0.141, 0.6295]], "relaxed_in": "r²SCAN", "starting_structure": "a calculated one from the Materials Project"}, "ground_state": {"method": "r²SCAN", "program": "our DFT code", "energy_above_hull_meV_per_atom": 0, "magnetic_order_without_4f_moments": "none"}, "notes_on_the_results": {"notes": ["A separate calculation of its harmonic spectrum, by frozen waves, found no imaginary mode at its own wavevectors.", "The remaining notes are on the crystal's structure and ground state.", "Only estimates put some other structures of this formula higher, so one may still be lower. They rest partly on a stored DFT result in VASP's r²SCAN+rVV10, shifted by a fit to the scale of our DFT code's r²SCAN, and partly on a structure that a learned potential relaxed, and DFT didn't."]}, "run_times": {"this_property": ["Our DFT code, r²SCAN relaxation in a fixed cell, 3 runs (40 atoms, 4×4×4 k-mesh): from 13 s to 19 s (both of those: 4 steps) on 16 vCPUs (AMD EPYC), summing to 46 s.", "Our DFT code, r²SCAN DFPT Γ-point phonons with their ground state, 3 runs (40 atoms, 3×3×3 k-mesh): 8.3 to 9.1 min each on 16 vCPUs (AMD EPYC), summing to 26 min.", "Together these used 7.2 vCPU-hours."]}}